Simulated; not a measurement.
{"series": "Knocking atoms off bare Si(100), with buckled dimers (p(2×2)), then modified (added HF: 1 in the cell, or 0.8 per nm²), along the normal", "what_changes": "the kicked atoms", "about": "These values are gathered from the members' own records, and the series may have further members that aren't given here. A pair of members is compared in the methods that have both. The methods disagree on it if two put it in opposite orders, each by more than any stated margin, and it's otherwise too close to tell if one is within that margin. Signs are counted likewise. A percentage is null where the mean size is within the margin. Agreement between methods doesn't show that they're right.", "quantities": [{"quantity": "the least kick that takes it off, in eV", "methods_and_checks": ["Molecular dynamics in r²SCAN in VASP, on few k-points, with each threshold found to within 3%. Where surfaces are compared, each has one site, chosen for its few bonds to the host, and beside a foreign atom if any is. It needn't be the easiest site. A group's atoms all get the same velocity, and the threshold for a recoil of just one of them could be quite different. A sample was searched again in other functionals. Three thresholds in r²SCAN were checked against electron-beam damage. A threshold's largest part is the energy to free an atom, which was checked by 24 elements' cohesive energies, without zero-point or spin–orbit terms. In r²SCAN those are a mean of 0.36 eV (6%) off, and the differences between elements 0.51 eV (25%), of which 94% have the right sign. The three thresholds meet the marks that were set beforehand, but those differences miss theirs, of 20%, so a comparison between elemental solids is rough."], "members": [{"member": "F from atom 73, with 1 bond to Si", "r²SCAN": 6.72}, {"member": "H from atom 72, with 1 bond to Si", "r²SCAN": 3.57}, {"member": "SiF from atom 50, with 3 bonds to Si", "note": "After a weaker kick it comes back while moving fast sideways, and might then bounce off.", "r²SCAN": 8.1}]}, {"quantity": "the frozen removal energy, in eV", "methods_and_checks": ["In VASP, on few k-points. The energy to take the kicked atoms far away with every atom frozen, theirs and the slab's, as single points on the r²SCAN structure. The slab and the free atoms are each neutral, and each the lowest that a few starting spins led to. The other methods start from r²SCAN's electronic states, and only rVV10 has long-range dispersion. Nothing relaxes, so it's more than a desorption energy. It can't be measured."], "members": [{"member": "F from atom 73, with 1 bond to Si", "r²SCAN": 5.79, "r²SCAN+rVV10": 5.83, "PBEsol": 6.15, "RPBE": 5.57, "HSE06": 5.7}, {"member": "H from atom 72, with 1 bond to Si", "r²SCAN": 3.47, "r²SCAN+rVV10": 3.48, "PBEsol": 3.45, "RPBE": 3.31, "HSE06": 3.46}, {"member": "SiF from atom 50, with 3 bonds to Si", "r²SCAN": 6.2, "r²SCAN+rVV10": 6.36, "PBEsol": 6.1, "RPBE": 5.41, "HSE06": 6.38}], "agreement": {"margin": 0.1, "all methods": {"on_each_member's_sign": {"agree": 3, "disagree": 0}, "on_each_pair's_order": {"agree": 2, "disagree": 1}}, "r²SCAN+rVV10 against r²SCAN": {"on_each_member's_sign": {"agree": 3, "disagree": 0}, "on_each_pair's_order": {"agree": 3, "disagree": 0}, "mean_difference": 0.07, "mean_absolute_difference_as_percent_of_the_mean_size": 1.4, "mean_absolute_difference_in_changes_between_members_as_percent_of_their_mean_size": 5.5}, "PBEsol against r²SCAN": {"on_each_member's_sign": {"agree": 3, "disagree": 0}, "on_each_pair's_order": {"agree": 2, "disagree": 0, "too_close_to_tell": 1}, "mean_difference": 0.08, "mean_absolute_difference_as_percent_of_the_mean_size": 3.1, "mean_absolute_difference_in_changes_between_members_as_percent_of_their_mean_size": 16.8}, "RPBE against r²SCAN": {"on_each_member's_sign": {"agree": 3, "disagree": 0}, "on_each_pair's_order": {"agree": 2, "disagree": 1}, "mean_difference": -0.39, "mean_absolute_difference_as_percent_of_the_mean_size": 7.6, "mean_absolute_difference_in_changes_between_members_as_percent_of_their_mean_size": 23.1}, "HSE06 against r²SCAN": {"on_each_member's_sign": {"agree": 3, "disagree": 0}, "on_each_pair's_order": {"agree": 3, "disagree": 0}, "mean_difference": 0.0267, "mean_absolute_difference_as_percent_of_the_mean_size": 1.8, "mean_absolute_difference_in_changes_between_members_as_percent_of_their_mean_size": 9.9}}}]}